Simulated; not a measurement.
{"material": "amorphous Ge₃₀P₁₀Se₄₂Te₁₈", "nominal_atomic_percent": {"Ge": 30.0, "P": 10.0, "Se": 42.0, "Te": 18.0}, "how_its_cells_were_made": "A learned potential (a NEP) cooled 6 melts of about 100 atoms (starting temperature 1200 K) at 0.7 K/ps, under 0.3 GPa, and another, PET-MAD, annealed them. VASP, in r²SCAN+rVV10 without spin, then relaxed each glass's atoms and volume at 0 K. The melts were cooled under a load, which was chosen to bring six trial glasses near their measured densities. So fast a quench leaves more disorder than a real glass has, and the composition may really crystallise or unmix.", "cell": "Number 4 of 6. One cell's values scatter about the glass's.", "atoms_in_the_cell": {"Ge": 30, "P": 10, "Se": 42, "Te": 18}, "structure": {"method": "A learned potential's quench, last relaxed in r²SCAN+rVV10 by our DFT code.", "cubic_cell_side_angstrom": 14.377, "positions_angstrom": {"Ge": [[5.45, 8.07, 10.27], [12.47, 1.42, 10.34], [7.7, 1.05, 3.12], [10.38, 3.84, 10.55], [2.9, 11.3, 9.58], [5.36, 11.91, 2.06], [1.4, 1.53, 0.18], [0.54, 3.02, 7.48], [8.58, 6.39, 11.64], [9.44, 5.69, 7.28], [12.31, 13.61, 0.87], [8.15, 9.16, 2.45], [5.42, 9.89, 5.62], [4.81, 13.43, 4.93], [2.66, 0.06, 7.67], [4.91, 8.34, 0.79], [13.92, 7.57, 0.98], [4.76, 2.63, 2.18], [11.16, 1.73, 3.27], [11.96, 4.77, 5.24], [14.16, 3.09, 2.89], [1.6, 3.36, 11.97], [8.68, 0.72, 10.29], [6.13, 6.2, 3.52], [2.16, 6.02, 9.37], [5.53, 0.73, 0.53], [2.32, 7.39, 3.16], [10.63, 8.16, 14.2], [0.43, 7.78, 4.82], [11.31, 12.64, 8.86]], "P": [[11.77, 10.23, 0.54], [2.2, 11.02, 6.09], [14.37, 9.02, 11.03], [12.18, 9.07, 8.9], [12.25, 9.94, 10.97], [0.06, 8.97, 8.79], [11.48, 10.45, 2.77], [6.53, 0.4, 11.19], [3.12, 0.94, 9.79], [1.13, 2.06, 10.05]], "Se": [[3.86, 9.2, 2.75], [11.01, 1.23, 0.92], [13.97, 9.93, 0.28], [12.96, 3.72, 10.32], [7.42, 8.34, 9.0], [13.05, 7.36, 3.14], [14.28, 3.18, 13.66], [12.38, 12.5, 3.02], [9.5, 0.6, 4.57], [8.98, 13.01, 9.16], [11.04, 12.02, 13.85], [5.65, 1.39, 4.36], [2.74, 4.14, 8.09], [1.72, 6.66, 0.88], [6.0, 6.21, 1.13], [0.09, 0.41, 11.17], [7.22, 8.22, 4.46], [10.04, 6.24, 9.65], [9.61, 7.4, 1.82], [2.27, 5.64, 11.73], [3.49, 7.95, 8.88], [9.64, 4.68, 12.82], [12.36, 6.58, 13.82], [8.3, 2.82, 9.22], [12.82, 12.12, 10.6], [6.74, 10.01, 0.7], [9.14, 8.61, 12.42], [4.73, 13.36, 7.3], [7.29, 13.66, 1.53], [14.37, 6.66, 8.58], [7.13, 5.59, 6.78], [7.53, 4.52, 4.52], [13.2, 1.15, 4.24], [11.3, 10.63, 7.54], [2.03, 1.59, 6.04], [9.33, 11.16, 2.96], [3.25, 2.05, 13.15], [10.58, 1.05, 11.78], [11.16, 4.12, 3.06], [6.72, 11.95, 4.9], [3.31, 13.42, 10.94], [1.31, 10.82, 11.5]], "Te": [[3.8, 5.67, 4.47], [10.99, 7.14, 5.75], [2.43, 12.5, 4.08], [0.45, 13.43, 0.14], [3.26, 9.11, 13.2], [2.17, 1.58, 2.65], [6.03, 5.88, 11.56], [10.6, 3.39, 7.0], [7.92, 3.21, 1.78], [5.58, 2.0, 9.48], [0.95, 12.42, 7.85], [12.32, 0.47, 7.89], [7.13, 10.46, 7.57], [7.04, 1.94, 13.11], [4.17, 12.96, 14.23], [5.26, 10.24, 11.73], [0.17, 10.49, 4.71], [0.25, 4.63, 5.11]]}}, "density": {"method": "The volume that VASP's r²SCAN+rVV10 gave after the learned potential's quench.", "known_error": "It was about 4% under the measured density in 32 chalcogenide glasses and films.", "g_per_cm3": 4.53}, "thermal_conductivity": {"method": "Calculated by the harmonic theory of Allen and Feldman, in r²SCAN+rVV10 without spin, by our plane-wave PAW DFT code. That relaxed the cell's atoms again at its volume, to 0.003 eV/Å, and found its force constants by perturbation theory, at 300 eV and Γ. They were interpolated to 4×4×4 wavevectors. The long-ranged forces of the Born charges are left out in this cell, and the levels there are smeared by 0.05 eV. A mode's diffusivity sums its couplings to the others by the heat flux, and we gave that sum's delta function a Gaussian's standard deviation of 0.4 meV, which is four spacings of the lower half of the modes. The modes have Bose–Einstein statistics, and the structure is frozen at every temperature. Anharmonicity, the long free paths of sound waves, any electrons' heat and a film's interfaces are left out.", "known_error": "It usually reads low, and it failed its check on changes. For about 35 chalcogenide glasses and films at room temperature, it gave a median of about 0.75 of the measured value, and 0.6 to 1.15 for eight in ten. Most bulk selenides read about 0.7, as did Ge₂Sb₂Te₅, the best-measured film, while one laboratory's films and two Te-rich glasses mostly read high. It followed the changes among bulk Ge–Ga–Se glasses, but among like tellurides it did worse than assuming none. Other temperatures are unchecked, and many such glasses soften or crystallise below 600 K.", "at_300_k_w_per_m_k": 0.153, "along_x_y_and_z_at_300_k_w_per_m_k": [0.175, 0.152, 0.131], "by_temperature_w_per_m_k": {"100 K": 0.14, "150 K": 0.147, "200 K": 0.15, "250 K": 0.152, "300 K": 0.153, "400 K": 0.154, "500 K": 0.154, "600 K": 0.154}, "notes_on_the_results": {"cautions": ["Its response to a field was very uneven, or off by over 10% by the program's estimate, so it was run again without the field."]}}, "run_times": ["r²SCAN+rVV10 relaxation, perturbation theory with a field and Allen–Feldman sums in our DFT code (100 atoms): 1,169 s on 16 vCPUs (AMD EPYC).", "r²SCAN+rVV10 relaxation, perturbation theory and Allen–Feldman sums in our DFT code (100 atoms): 856 s on 16 vCPUs (AMD EPYC)."]}